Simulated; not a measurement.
{"material": "amorphous Al₄₆Si₄₅Sr₉ oxynitride with 8% N", "family": "silicate, aluminate and oxynitride glasses", "design": {"Al": 46, "Mg": 0, "Sr": 9, "La": 0, "Y": 0, "Sc": 0, "Ta": 0, "Ti": 0, "nitrogen": 8}, "nominal_atomic_percent": {"Al": 17.59, "Si": 17.21, "Sr": 3.44, "O": 56.82, "N": 4.94}, "method": "A learned potential (a NEP fitted to r²SCAN) cooled 15 melts of about 399 atoms from 3674 K at 7 K/ps in LAMMPS. Its dynamics became unstable in 1 more. Anions were kept from pairing in the melts, and any percentage of N in the name is of the anions. The densities and neighbours are the potential's, at 300 K, over the 15 that stayed amorphous. The mean coordination counts the anions around a cation, which lie within 2.4 Å of Al, 2.1 Å of Si and 3.3 Å of Sr, or 0.1 Å more for nitrogen. The neighbours are counted in the same way. The rest are means over small cells, which the potential quenched faster. r²SCAN in the DFT code relaxed the atoms without spin, in a cell whose volume the potential had set, and HSE06 was run on the result. A gap lies between a cell's highest filled and lowest empty levels at Γ, so tail and defect states count. The formation energy is from the elements' crystals and O₂ and N₂ molecules, with no correction. The quench is many orders of magnitude faster than any real melt's, and the glass has no hydrogen or pores, so a deposited film may be denser or lighter. This composition may crystallise, unmix or lose nitrogen when it is really melted.", "check_against_measurements": {"summary": "This method's density was compared with 56 measurements on bulk silicate, aluminate and oxynitride glasses, of which 23 were new after the potential's last refit. It was 4% low on average and 11% low at worst, in the only glass with Ta, and a change between two glasses was off by 3.7% (root mean square). Only one glass had Ti, and every one with nitrogen also had Mg, Sr, Sc, Y or La. The number density is the same quantity over the known mean mass, so it has the same errors. No deposited film was compared, and nor was any gap, formation energy or coordination number.", "properties": {"density": {"bar": "met", "least_change_taken_as_resolved": "8%"}, "number density": {"bar": "met", "least_change_taken_as_resolved": "8%"}}}, "density_g_per_cm3": {"mean": 2.798, "standard_error": 0.011}, "atoms_per_nm3": {"mean": 75.3, "standard_error": 0.278}, "mean_coordination": {"mean": 4.402, "standard_error": 0.012}, "formation_energy_ev_per_atom": {"mean": -2.878, "standard_error": 0.006}, "r2scan_gap_ev": {"mean": 4.017, "standard_error": 0.137}, "hse06_gap_ev": {"mean": 4.97, "standard_error": 0.147}, "each_glass_density_g_per_cm3": [2.767, 2.779, 2.833, 2.745, 2.791, 2.778, 2.751, 2.85, 2.811, 2.873, 2.862, 2.76, 2.801, 2.756, 2.807], "neighbours": {"Al": {"O": {"number": 3.861, "distance_angstrom": 1.804}, "N": {"number": 0.358, "distance_angstrom": 1.878}}, "Si": {"O": {"number": 3.494, "distance_angstrom": 1.636}, "N": {"number": 0.513, "distance_angstrom": 1.716}}, "Sr": {"O": {"number": 6.937, "distance_angstrom": 2.729}, "N": {"number": 0.379, "distance_angstrom": 2.9}}}, "small_cells": {"asked": 6, "relaxed": 6, "with_hse06": 6, "whose_relaxation_ended_early": 0, "with_crystalline_order": 0}, "run_times": ["a learned potential's quench at 7 K/ps in LAMMPS, 4 melts to a run, 4 runs (398 to 400 atoms): 2,632 to 2,789 s each on 4 vCPUs (Intel Xeon).", "a learned potential's quench of 6 small cells in LAMMPS (81 atoms): 232 s on 4 vCPUs (AMD EPYC).", "r²SCAN relaxation, 6 runs (78 to 81 atoms): 20 to 36 s each on 16 vCPUs (AMD EPYC, Intel Xeon).", "r²SCAN single point, 6 runs (78 to 81 atoms): 5 to 8 s each on 16 vCPUs (AMD EPYC, Intel Xeon).", "HSE06 single point, 6 runs (78 to 81 atoms): 13 to 31 s each on 16 vCPUs (AMD EPYC, Intel Xeon)."]}